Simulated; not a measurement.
{"step": "CHNH* → CH* + NH*", "face": "θ-CuAl₂(001)", "about": "Part of a network of reactions for the thermal atomic layer deposition of CuAl2 on itself. The slab was cut from the crystal at rev-vdW-DF2's lattice (a = 6.044, c = 4.870 Å), and is 7.1 Å thick, with its lowest 55% of atoms held and Al outermost. In rev-vdW-DF2 it had the lowest surface energy of 29 endings of 9 low-index faces that aren't polar, each in its smallest cell, at chemical potentials midway between those of the film's equilibria with its two neighbouring solids. In rev-vdW-DF2's tests of this slab with Cl, CO and an adatom, a finer k-mesh than the energies' moved an energy of adsorption by up to 0.07 eV (5.8%), a wider cell (where the site was the same) by 0.02 eV (1.8%), and more held layers by 0.10 eV (8.0%), where the percentages are of those energies' mean size. The film is taken to be this form of the crystal, though it may grow in another, or be amorphous.", "method": "Plane-wave PAW DFT in our DFT code. rev-vdW-DF2 made the structures and vibrations, from starts that learned potentials proposed, and r²SCAN+rVV10, optB88-vdW and RPBE are single points on those structures. optB88-vdW is close kin to rev-vdW-DF2, so their agreement shows little, and RPBE has no dispersion, so it binds large fragments too weakly. A star marks what is adsorbed. Each fragment is alone in its cell on a clean face, where a film that grows is crowded and rough. Energies are electronic, with no zero-point energy unless they say so. The slab is Al64Cu24, with its lowest 48 atoms held, in a cell of 1.46 nm² by 22.5 Å, with a dipole correction. Its k-mesh is 3×3 for structures and 3×3 for energies, which are extrapolated from a Gaussian smearing of 0.2 eV. Each energy had a search for lower electronic states. rev-vdW-DF2's also tested for a magnet, and the other methods have spin only where it found one. Wavenumbers are with the slab held still, so by the reduced mass the stretch of a bond to one of its atoms is too low, by up to about half where that atom is much the lighter. Reactants and products are each at their lowest found, and apart, from runs that aren't among those timed here. Atoms count as bonded within 1.22 times the sum of their covalent radii plus 0.1 Å, and hollows of different stacking aren't told apart.", "search": "The learned potential PET-MAD began 18 scans and 40 guesses with the bonds half made, and refined the lowest, which it also tried at 24 other places. Another learned potential climbed from 32 copies of the lowest tops. DFT tried 2 of the lowest paths, and a lower one may exist. Moves between sites and conformers are taken to be faster than the step. One calculator jumped between all these structures, which is the likely cause of any warning on its trajectory's energy.", "known_errors": ["Against 15 barriers of small molecules on Ru, Rh, Ir and NiAl, derived from measurements (three are those of functionals that match molecular beams, one of them RPBE), the mean absolute error was 0.41 eV (46% of the mean size) in rev-vdW-DF2, 0.50 (55%) in r²SCAN+rVV10, 0.35 (39%) in optB88-vdW and 0.16 (18%) in RPBE. On average rev-vdW-DF2 put the 7 from the gas 0.56 eV (77%) too low, the 5 splittings on the surface 0.29 eV (31%) too low and the 3 recombinations 0.28 eV (22%) too high. In rev-vdW-DF2, 29 differences between them of over 0.2 eV (0.87 on average) were 58% off, and 86% had the right sign. So rev-vdW-DF2 missed our pass mark (0.2 eV and 25%, with differences under 50% off and 85% right in sign). RPBE met it. Trends between faces are barely tested. No measured case had a halogen, a precursor or a large ligand, or was on Mo or a silicide.", "A random 162 steps were searched again on PET-MAD alone, about three times as hard and from another seed. In rev-vdW-DF2 its top was over 0.1 eV lower (about 14% of a typical barrier) in 24, and that much higher in 11. Only 10 of the lower ones were converged saddles that lead to the products, and those were at most 0.5 eV lower.", "As a test of the program alone, VASP made r²SCAN+rVV10 single points on the same structures for 1099 steps of smaller fragments without spin. Its barriers differed from our DFT code's by a mean 0.004 eV (0.6% of their mean size), and by at most 0.03."], "outcome": "The top is a saddle that was converged on DFT's forces, with a negative curvature along its mode. DFT relaxations from its two sides gave the structures before and after it. Those could stop at 0.05 eV/Å, so either may be a shelf and no true minimum.", "top_above_the_reactants_eV": {"rev-vdW-DF2": 1.0, "r²SCAN+rVV10": 1.08, "optB88-vdW": 0.91, "RPBE": 1.03, "range": "0.17 eV, 17% of their mean size (0.17 eV without RPBE)"}, "reaction_energy_eV": {"rev-vdW-DF2": -1.43, "r²SCAN+rVV10": -1.64, "optB88-vdW": -1.53, "RPBE": -1.42, "range": "0.22 eV, 15% of their mean size (0.21 eV without RPBE)", "signs": "agree"}, "rates": {"about": "By transition-state theory, at kT/h over the highest in free energy of the top and the two sides, with no tunnelling, diffusion or count of equivalent paths. Where two fragments meet, a constant is per site, and is to be multiplied by both coverages. The adsorbate's atoms vibrate harmonically on a rigid slab, with imaginary modes and those under 50 cm⁻¹ raised to that, which understates the entropy of what is loosely bound.", "°C": [200, 300, 400], "forward": {"rev-vdW-DF2_zero_point_change_to_the_top_eV": -0.08, "rev-vdW-DF2_prefactor_over_the_top_at_300_°C_per_s": "6.0e+12", "log10_rate_constant_per_s": {"rev-vdW-DF2": [3.0, 4.7, 6.0], "r²SCAN+rVV10": [2.1, 4.0, 5.4], "optB88-vdW": [3.9, 5.5, 6.6], "RPBE": [2.6, 4.5, 5.7], "range": [1.8, 1.5, 1.2], "range_without_RPBE": [1.8, 1.5, 1.2]}}, "backward": {"rev-vdW-DF2_zero_point_change_to_the_top_eV": -0.04, "rev-vdW-DF2_prefactor_over_the_top_at_300_°C_per_s": "1.5e+13", "log10_rate_constant_per_s": {"rev-vdW-DF2": [-12.3, -7.8, -4.7], "r²SCAN+rVV10": [-15.4, -10.3, -6.8], "optB88-vdW": [-12.5, -7.9, -4.7], "RPBE": [-12.5, -8.0, -4.8], "range": [3.1, 2.5, 2.1], "range_without_RPBE": [3.1, 2.5, 2.1]}}}, "in_rev-vdW-DF2": {"apart": {"CHNH*": "C to 2 Al; N to 1 Al", "CH*": "C to 3 Al", "NH*": "N to 3 Al"}, "along_the_path": {"before": {"eV_against_the_top_on_the_structures_mesh": -0.92, "parting_C1–N3_Å": 1.52, "bonded": "C to 2 Al; N to 2 Al"}, "top": {"eV_against_the_top_on_the_structures_mesh": 0.0, "parting_C1–N3_Å": 2.12, "bonded": "C to 3 Al; N to 2 Al"}, "after": {"eV_against_the_top_on_the_structures_mesh": -1.09, "parting_C1–N3_Å": 3.17, "bonded": "C to 3 Al; N to 2 Al"}}, "at_the_top": {"bonds_to_the_slab_Å": {"C1–Al(s)": [1.96, 2.08, 2.22], "N3–Al(s)": [1.87, 1.92]}, "own_bonds_Å": {"C1–H2": 1.1, "N3–H4": 1.02}, "bader_charge_e": -2.73, "bader_charges_e": {"C1": -1.54, "H2": 0.04, "N3": -1.59, "H4": 0.36}, "work_function_eV": {"clean": 4.06, "with_it": 3.88}, "largest_move_of_a_slab_atom_Å": 0.59, "wavenumbers_cm-1": "420i 198 358 419 465 518 543 699 815 837 2995 3409", "structure_Å": "C1 0.00 0.00 1.31; H2 0.14 -0.02 2.40; N3 -2.05 -0.53 1.49; H4 -2.18 -0.44 2.50; Al(s) 0.61 -1.49 0.19; Al(s) 1.01 1.51 0.30; Al(s) -1.76 0.84 0.24; Al(s) -2.63 -1.97 0.37"}}, "run_times": ["a search for a fragment's poses with the learned potential PET-MAD (92 atoms): 197 s on 16 vCPUs (AMD EPYC).", "a search for a step's saddles with the learned potential PET-MAD (92 atoms): 631 s on 16 vCPUs (AMD EPYC).", "rev-vdW-DF2 search for a saddle and its ends in our DFT code, with the learned potential PET-MAD choosing the steps (92 atoms): 1,144 s on 16 vCPUs (AMD EPYC).", "rev-vdW-DF2 relaxation of a slab in our DFT code (88 atoms): 45 s on 16 vCPUs (AMD EPYC).", "rev-vdW-DF2 single point on a slab in our DFT code, with a search for lower electronic states, 3 runs (88 to 92 atoms): 23 to 259 s each on 16 vCPUs (AMD EPYC).", "r²SCAN+rVV10 single point on a slab in our DFT code, with a search for lower electronic states, 2 runs (88 to 92 atoms): 96 to 164 s each on 16 vCPUs (AMD EPYC).", "optB88-vdW single point on a slab in our DFT code, with a search for lower electronic states, 2 runs (88 to 92 atoms): 29 to 65 s each on 16 vCPUs (AMD EPYC).", "RPBE single point on a slab in our DFT code, with a search for lower electronic states, 2 runs (88 to 92 atoms): 28 to 47 s each on 16 vCPUs (AMD EPYC).", "searches for saddles and their ends with a learned potential, and not DFT (92 atoms): 18 s on one shared H100.", "rev-vdW-DF2 force constants of an adsorbate by finite differences in our DFT code (92 atoms): 750 s on 16 vCPUs (AMD EPYC)."]}